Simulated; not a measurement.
{"formula": "Sc3SnCN", "space_group": "P-3m1", "property": "Bader charges", "method": {"name": "r²SCAN, with Bader's analysis of the density", "program": "our DFT code", "known_error": "In our tests on over 100 crystals, our DFT code's and VASP's mean charges of an element differed by 0.01 e in the median, and by about 0.3 e at most, in perchlorates, where our DFT code's match a calculation with all the electrons."}, "notes": ["Sites are numbered by element in the order of the structure's list, and are given only where an element's atoms differ by 0.05 e or more.", "A Bader charge is not an oxidation state: in a salt it's usually smaller, and in an alloy it also counts how the atoms share the space.", "Our own script averages the atoms' charges, and gives any maximum of the density on a bond between two like atoms of a non-metal or metalloid to those atoms.", "Electrons between the atoms, as in an electride, count as an atom's unless the density has a maximum there.", "The values leave out spin–orbit coupling."], "caution": "The crystal's structure or ground state is in some doubt; see the notes after the results.", "structure": {"cell": {"a": 3.298, "c": 20.179}, "sites": [["Sc", "1a", 0, 0, 0], ["Sc", "1b", 0, 0, 0.5], ["Sc", "2d", "1/3", "2/3", 0.1213], ["Sc", "2d", "1/3", "2/3", 0.3739], ["Sn", "2c", 0, 0, 0.2438], ["C", "2d", "1/3", "2/3", 0.5715], ["N", "2d", "1/3", "2/3", 0.9343]], "relaxed_in": "r²SCAN", "starting_structure": "a calculated one from the Open Quantum Materials Database"}, "values": {"mean_charges_e": {"Sc": 1.68, "Sn": -0.99, "C": -2.09, "N": -1.97}, "charges_of_unlike_sites_e": {"Sc1": 1.79, "Sc2": 1.77, "Sc3": 1.65, "Sc4": 1.62}, "mean_basin_volumes_Å3": {"Sc": 10.3, "Sn": 31.9, "C": 17.2, "N": 15.2}}, "ground_state": {"method": "r²SCAN", "program": "our DFT code", "energy_above_hull_meV_per_atom": 80, "magnetic_order": "ferromagnetic", "kind_of_order_is_decided_in_this_method": false}, "notes_on_the_results": {"notes": ["The remaining notes are on the crystal's structure and ground state.", "The magnetic order is undecided, since no order with opposed spins was tried. DFT often gives a metal weak moments that the real one lacks, so this one's may not be real."]}, "run_times": {"this_property": ["Our DFT code, r²SCAN single point with Bader charges (12 atoms, 450 k-points, spin-polarised): 22 s on 16 vCPUs (Intel Xeon)."]}}